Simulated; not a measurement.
{"formula": "IrAsS4", "space_group": "C2/m", "property": "Seebeck coefficient against doping and temperature", "of": {"carriers": "electrons"}, "method": {"name": "Boltzmann equation at a constant relaxation time, on r²SCAN's bands with spin–orbit coupling and without rVV10", "program": "The DFT code and BoltzTraP2 26.3.1", "known_error": "In our tests on 18 doped crystals with gaps under 1 eV in r²SCAN, it missed 76 measured coefficients by 24 μV/K in the median, and nine in ten by under 100."}, "notes": ["The undoped values hang on the gap, and the coefficient above all on the assumption that electrons and holes have the same relaxation time. At 300 K they hold only for a perfect crystal, since a real one's defects can outnumber so few carriers.", "Each mass is that of one parabolic band with as many electrons and the same conductivity or Seebeck coefficient. Those are of the electrons alone, and count the undoped crystal's own among them.", "The values without an axis are for grains of all orientations side by side. In so low a symmetry the axes are the conductivity's principal ones, which are found anew at each doping and temperature.", "While one sign of carrier conducts, the coefficient depends on how the relaxation time changes with energy, and not on its length. The second set of values has scattering in proportion to the density of states, which in doped crystals missed measurements by more, nearly always falling short, and sometimes had the wrong sign.", "Doping only moves the Fermi level in the static crystal's bands, which is crude at 10²¹ per cm³. Phonon drag and polarons are left out, and whether the crystal can be so doped or so heated isn't calculated."], "caution": "Some of these results are doubtful; see the notes after them.", "structure": {"cell": {"a": 12.405, "b": 3.495, "c": 5.981, "beta": 117.17}, "sites": [["Ir", "2a", 0, 0, 0], ["As", "2d", 0, 0.5, 0.5], ["S", "4i", 0.1213, 0, 0.7916], ["S", "4i", 0.3877, 0, 0.7281]], "relaxed_in": "r²SCAN+rVV10", "starting_structure": "a calculated one from the Alexandria database"}, "values": {"net_doping_per_cm3": [1e+18, 1e+19, 1e+20, 1e+21], "seebeck_coefficient_microvolt_per_K": {"300 K": [-343, -160, -47, -33], "600 K": [-203, -234, -104, -62], "900 K": [-112, -159, -159, -87]}, "seebeck_coefficient_with_scattering_by_density_of_states_microvolt_per_K": {"300 K": [-295, -118, -15, -1], "600 K": [-289, -186, -33, 28], "900 K": [-200, -179, -64, 39]}, "seebeck_coefficient_by_axis_microvolt_per_K": {"best conducting": {"300 K": [-341, -158, -49, -35], "600 K": [-149, -232, -106, -65], "900 K": [-58, -122, -160, -90]}, "second": {"300 K": [-345, -162, -45, -33], "600 K": [-300, -237, -103, -60], "900 K": [-218, -225, -160, -82]}, "third": {"300 K": [-346, -163, -48, -20], "600 K": [-56, -220, -102, -52], "900 K": [19, -57, -149, -91]}}, "conductivity_over_relaxation_time_1e18_per_ohm_m_s": {"300 K": [0.11, 1.1, 8.9, 42], "600 K": [0.33, 1.0, 8.2, 40], "900 K": [1.6, 1.9, 7.1, 36]}, "conductivity_over_relaxation_time_by_axis_1e18_per_ohm_m_s": {"best conducting": {"300 K": [0.16, 1.5, 13, 59], "600 K": [0.48, 1.4, 12, 57], "900 K": [2.4, 2.8, 10, 52]}, "second": {"300 K": [0.15, 1.5, 12, 58], "600 K": [0.41, 1.4, 11, 54], "900 K": [1.8, 2.3, 9.5, 49]}, "third": {"300 K": [0.026, 0.26, 2.2, 8.3], "600 K": [0.095, 0.25, 2.0, 8.0], "900 K": [0.48, 0.53, 1.7, 7.8]}}, "undoped_seebeck_coefficient_microvolt_per_K": {"300 K": -333, "600 K": -155, "900 K": -105}, "undoped_seebeck_coefficient_with_scattering_by_density_of_states_microvolt_per_K": {"300 K": -617, "600 K": -305, "900 K": -202}, "undoped_seebeck_coefficient_by_axis_microvolt_per_K": {"best conducting": {"300 K": -204, "600 K": -84, "900 K": -49}, "second": {"300 K": -571, "600 K": -290, "900 K": -216}, "third": {"300 K": -23, "600 K": 19, "900 K": 28}}, "undoped_conductivity_over_relaxation_time_1e18_per_ohm_m_s": {"300 K": 0.0029, "600 K": 0.29, "900 K": 1.6}, "undoped_conductivity_over_relaxation_time_by_axis_1e18_per_ohm_m_s": {"best conducting": {"300 K": 0.0043, "600 K": 0.43, "900 K": 2.4}, "second": {"300 K": 0.0035, "600 K": 0.34, "900 K": 1.8}, "third": {"300 K": 0.00091, "600 K": 0.089, "900 K": 0.48}}, "undoped_carriers_of_each_sign_per_cm3": {"300 K": 2.1e+16, "600 K": 2.2e+18, "900 K": 1.5e+19}, "fermi_level_above_the_conduction_band_bottom_eV": {"300 K": [-0.04, 0.04, 0.22, 0.49], "600 K": [-0.08, 0.0, 0.2, 0.48], "900 K": [-0.04, -0.02, 0.15, 0.45]}, "conductivity_mass_in_electron_masses": {"300 K": [0.25, 0.26, 0.32, 0.67], "600 K": [0.28, 0.28, 0.34, 0.71], "900 K": [0.34, 0.34, 0.4, 0.78]}, "seebeck_mass_in_electron_masses": {"300 K": [0.31, 0.31, 0.34, 1.1], "600 K": [0.33, 0.33, 0.41, 1.1], "900 K": [0.41, 0.41, 0.5, 1.0]}, "highest_power_factor_over_relaxation_time_1e10_W_per_m_K2_s": {"300 K": 5.4, "600 K": 16, "900 K": 28}, "doping_at_that_power_factor_per_cm3": {"300 K": 6e+20, "600 K": 7e+20, "900 K": 7e+20}, "seebeck_coefficient_at_that_power_factor_microvolt_per_K": {"300 K": -42, "600 K": -72, "900 K": -99}, "with_a_coefficient_of_at_least_100_microvolt_per_K": {"highest_power_factor_over_relaxation_time_1e10_W_per_m_K2_s": {"300 K": 2.8, "600 K": 9.1, "900 K": 28}, "doping_at_that_power_factor_per_cm3": {"300 K": 1e+19, "600 K": 1e+20, "900 K": 7e+20}, "seebeck_coefficient_at_that_power_factor_microvolt_per_K": {"300 K": -139, "600 K": -101, "900 K": -101}}, "gap_of_these_bands_eV": 0.37}, "ground_state": {"method": "r²SCAN+rVV10", "program": "dft", "energy_above_hull_meV_per_atom": 9, "magnetic_order": "none"}, "notes_on_the_results": {"notes": ["The undoped crystal's own electrons and holes change the coefficient by 10 μV/K or more up to 10¹⁹ per cm³ at 600 K and up to 10¹⁹ at 900 K, and the second set's often at heavier doping and lower temperature too. Those values hang on the gap, and on giving electrons and holes the same relaxation time. r²SCAN usually makes a gap too narrow. HSE06 gives these bands a gap of 0.91 eV.", "The bands have a gap of 0.37 eV, against a gap of 0.36 eV without spin–orbit coupling.", "Within 0.3 eV of their bottom, the conduction bands have minima at the zone-boundary point k = (1, 0, −0.5) (one valley). Here k is in the reciprocal axes of the conventional cell. Valleys with a barrier of under 15 meV between them count as one. Where two bands cross, the interpolation can make the crossing look like a valley.", "The sums count the calculated bands' states within 1.2 eV of the band edges, with BoltzTraP2's limit on the Fermi function's argument (fd._FD_XMAX) set to 60. For the second set, our script finds the mean squared velocity at each energy in bins of 0.005 meV, on up to eight randomly shifted k-meshes.", "BoltzTraP2 interpolated the bands from 628 k-points that symmetry leaves distinct, and misses further points near the edges by about 1 meV. As a check, the sums were repeated with those further points in the interpolation, with other random shifts. That changes the given tables of Seebeck coefficients and conductivities by 1% or less, with a coefficient's size taken as at least 86 μV/K and at most 500.", "The highest power factor is sought among the dopings of 10¹⁷ to 10²¹ per cm³ that give the coefficient the carriers' own sign, and leave the Fermi level within 0.5 eV of the gap. At 300, 600 and 900 K its coefficient is under 100 μV/K in size, so the carriers' own conduction of heat would leave a poor thermoelectric.", "The remaining notes are on the crystal's structure and ground state.", "In r²SCAN+rVV10, a gap as narrow as this crystal's is often half the real one, or less."]}, "run_times": {"this_property": ["r²SCAN single point, 2 runs (6 atoms): 5 s (80 k-points) and 8 s (384 k-points) on 4 vCPUs (AMD EPYC).", "r²SCAN single point with band energies (6 atoms, 192 k-points, bands at 282 k-points): 11 s on 16 vCPUs (AMD EPYC).", "r²SCAN single point with band energies, 2 runs (6 atoms, 192 k-points): 6 s (bands at 11 k-points) and 8 s (bands at 29 k-points) on 4 vCPUs (AMD EPYC).", "r²SCAN+SOC single point with band energies, 3 runs (6 atoms, 160 k-points): from 7 s (bands at 112 k-points) to 30 s (bands at 299 k-points) on 16 vCPUs, summing to 64 s.", "BoltzTraP2, band interpolation and Boltzmann transport, 2 runs (6 atoms, 4 bands): 16 s (668 irreducible k-points) and 19 s (628 irreducible k-points) on 4 vCPUs (AMD EPYC).", "BoltzTraP2, band interpolation and search for valleys (6 atoms, 4 bands, 628 irreducible k-points): 9 s on 4 vCPUs (AMD EPYC).", "Together these used 25 vCPU-minutes."]}}